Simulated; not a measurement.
{"formula": "Sc2GeTe4", "space_group": "C2/m", "property": "band gap's change with temperature", "method": {"name": "the non-adiabatic theory of Allen, Heine and Cardona, with r²SCAN's electrons and harmonic phonons from displaced atoms in a supercell, and a learned potential's thermal expansion", "program": "VASP 6.6.1, with our DFT code for the Born charges, the electronic permittivity and the expansion's effect on the gap; UPET 0.3.1 for the learned potentials; phonopy 4.13.0 to test the phonons; and our own scripts for the force constants, the longest polar waves, Fröhlich's estimate and the expansion", "known_error": "In our tests on tetrahedral group IV, III–V and II–VI semiconductors, 12 slopes near 300 K were typically 12% off measurement, mostly too gentle, and 15 zero-point shifts 40% off (most against the values in Miglio et al., arXiv:2011.12765), mostly too large in size, but other crystals may err far more: in LiH the method missed nearly all of the gap's measured fall from 0 to 300 K."}, "notes": ["Each shift, and each change of the cell, is from the static crystal, whose atoms are at rest. A band edge's shift is positive upward in energy. The edges' wave vectors are the ground state's, and a real or warm crystal may order its valleys otherwise. Excitons, spin–orbit coupling and the phonons' anharmonicity are left out.", "The thermal expansion is by the quasi-harmonic approximation to first order, in the learned potential PET-OMAD, on a structure that the potential relaxed and DFT didn't. Its strains are put on the cell that is given, and DFT gives their effect on the gap.", "Such potentials' expansions are typically 10 to 20% off measurement, and sometimes far more, and they often err on which axis expands more.", "The phonons were calculated in one supercell, of 84 atoms and with one wave vector for its electrons, and interpolated to a mesh of 20×20×12, with a correction for longer polar waves.", "With Te, spin–orbit coupling can change an edge and its shift.", "The vibrations are calculated without rVV10, in the cell that was relaxed with it.", "Fröhlich's binding, αħω, is what the field of the polar phonons alone would give a carrier at its band edge, and is only for comparison. Its mass is the square of the mean of √m over directions and over the edge's bands, a polar phonon's energy from the edge.", "A band edge's k is in the reciprocal vectors of the cell that is given.", "The gap at 300 K is the ground state's gap without spin–orbit coupling plus the shift, so it has that gap's error.", "The remaining notes are on the crystal's structure and ground state.", "With spin–orbit coupling a gap in r²SCAN+rVV10 is usually too narrow, so it needn't be nearer the real one than the gap without."], "caution": "Some of these results are doubtful; see the notes after them.", "structure": {"cell": {"a": 15.418, "b": 4.139, "c": 7.21, "beta": 116.27}, "sites": [["Sc", "4i", 0.2596, 0, 0.2782], ["Ge", "2a", 0, 0, 0], ["Te", "4i", 0.1211, 0, 0.4554], ["Te", "4i", 0.3653, 0, 0.0242]], "relaxed_in": "r²SCAN+rVV10", "starting_structure": "a calculated one from the Alexandria database"}, "values": {"slope_at_300_K_meV_per_K": 0.0, "zero_point_shift_meV": -29, "shift_at_300_K_meV": -23, "change_from_0_to_300_K_meV": 6, "band_gap_at_300_K_in_r²SCAN+rVV10_eV": 0.44, "by_vibrations_at_a_fixed_lattice": {"slope_at_300_K_meV_per_K": -0.09, "zero_point_shift_meV": -38, "shift_at_300_K_meV": -54}, "by_thermal_expansion": {"slope_at_300_K_meV_per_K": 0.1, "zero_point_shift_meV": 9, "shift_at_300_K_meV": 31}, "valence_edge_at_a_fixed_lattice": {"at": "a point near k = (1, 0.04, 0)", "slope_at_300_K_meV_per_K": 0.06, "zero_point_shift_meV": 21, "shift_at_300_K_meV": 33}, "conduction_edge_at_a_fixed_lattice": {"at": "the zone-boundary point k = (0.5, 0.5, −0.5)", "slope_at_300_K_meV_per_K": -0.04, "zero_point_shift_meV": -17, "shift_at_300_K_meV": -21}, "frohlich_coupling": {"hole": 0.92, "electron": 0.69}, "frohlich_binding_meV": {"hole": 19, "electron": 14}, "frohlich_mass_m_e": {"hole": 0.65, "electron": 0.37}, "mean_electronic_permittivity": 15.2, "mean_static_permittivity": 46.6, "mean_polar_phonon_meV": 21, "mean_phonon_meV": 15, "rms_displacement_along_one_axis_pm": {"Sc": {"0 K": 5.1, "300 K": 11.1}, "Ge": {"0 K": 5.6, "300 K": 14.4}, "Te": {"0 K": 4.0, "300 K": 10.2}}, "volume_change_in_a_learned_potential_percent": {"0 K": 0.49, "300 K": 2.0}, "axes_change_at_300_K_in_a_learned_potential_percent": {"a": 0.62, "b": 0.51, "c": 0.87}}, "ground_state": {"method": "r²SCAN+rVV10", "program": "our DFT code", "energy_above_hull_meV_per_atom": 52, "band_gap_eV": 0.46, "band_gap_with_spin_orbit_eV": 0.34, "magnetic_order": "none"}, "repeats": [{"of": "the gap with temperature", "report": ["The gap with temperature isn't repeated, since only one program here has this theory in r²SCAN."]}], "notes_on_the_results": {"notes": ["A second learned potential, PET-MAD, gives its own expansion, likewise of a structure that it relaxed, which moves the gap by +11 meV at 0 K and +44 meV at 300 K, with a slope of +0.119 meV/K.", "Halving that mesh moves the shifts at 0 and 300 K by 6 and 2 meV, and the slope by 0.02 meV/K.", "The valence edge's shift was taken 0.06 Å⁻¹ from it, at the nearest point that the sums' meshes hold, which makes it less sure.", "In a first supercell, of 56 atoms, a phonon branch came out imaginary or nearly so between the calculated wave vectors, so the run was repeated in one of 84 atoms, whose result this is.", "In the first supercell the gap's shifts at a fixed lattice, at 0 and 300 K, were −37 and −59 meV, with a slope of −0.112 meV/K, and may be far off.", "In VASP's runs for the vibrations, the gap between the wave vectors of the ground state's edges is 0.48 eV before any shift.", "The remaining notes are on the crystal's structure and ground state.", "In r²SCAN+rVV10, a gap as narrow as this crystal's is often half the real one, or less."]}, "run_times": {"this_property": ["Our DFT code, r²SCAN single point (7 atoms, 135 k-points): 11 s on 4 vCPUs (AMD EPYC).", "Our DFT code, r²SCAN DFPT permittivity and Born charges with their ground state (7 atoms, 135 k-points, 525-point k-mesh for the density and further k-points of its own for the field's response): 71 s on 16 vCPUs (AMD EPYC).", "The learned potential PET-OMAD, relaxation, and quasi-harmonic phonons in supercells (7-atom unit cell): 42 s on 4 vCPUs (Intel Xeon).", "Our DFT code, r²SCAN+rVV10 single point, 7 runs (7 atoms, 200 k-points): 9 to 10 s each on 4 vCPUs (AMD EPYC), summing to 66 s.", "Our DFT code, r²SCAN+rVV10 single point with band energies, 10 runs (7 atoms): from 8 s (135 k-points, bands at 37 k-points) to 9 s (135 k-points, bands at 20 k-points) on 4 vCPUs (AMD EPYC), summing to 83 s.", "The learned potential PET-MAD, relaxation, and quasi-harmonic phonons in supercells (7-atom unit cell): 55 s on 4 vCPUs (Intel Xeon)."]}}